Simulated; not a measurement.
{"material": "monolayer phosphorene on Fe(110)", "family": "contacts to monolayer semiconductors", "design": {"channel": "phosphorene", "contact": "Fe", "face": null}, "system": "monolayer phosphorene on Fe(110)", "channel": "phosphorene", "contact": "Fe", "contact_structure": "bcc", "contact_face": "(110)", "method": "One unstrained sheet on a slab of the contact, relaxed in r²SCAN+rVV10 by our DFT code, with 0.1 eV of Gaussian smearing, from a structure that the learned potential PET-MAD had chosen and relaxed. The free sheet's HSE06 band edges, with spin–orbit shifts from r²SCAN in VASP, are placed by the electrostatic potential at the sheet's innermost atoms. The values are the cells' weighted mean.", "check_against_measurements": {"summary": "Against published spectra of 18 monolayers on clean conductors (such as those of Bruix et al.), hole barriers were 0.20 eV off (root mean square, and 0.64 at worst), and the change from one channel to another 0.13 eV off, while three monolayer transistors' electron barriers (Xing et al. and Liu et al.) were 0.16 to 0.63 eV under the calculated ones. The change from one contact to another is much less sure: in those spectra it was 0.23 eV off, no better than predicting no change (0.20), and in devices, mostly of thicker flakes that were calculated as one sheet, it was 0.34 eV off against 0.42, a gain that rests on one laboratory's series, with only 5 of 14 large calculated changes measured at half their size or more. One more measured contact gave no result, as its relaxation didn't settle. A later comparison, with one spectrum each of MoSSe, WSSe, PtTe₂, phosphorene, arsenene and PbI₂ (such as that of Sakano et al.), was worse: their hole barriers were 0.38 eV off (0.73 for phosphorene), and a change of channel 0.41 eV, against 0.73 for predicting none. Beyond those, only the dichalcogenides of Mo and W, PtSe₂, InSe and GaSe were compared. The other properties, the metallic compounds and most of the other contacts weren't.", "properties": {"electron barrier": {"bar": "missed, with an error of 0.23 eV in a change of contact in spectra, against 0.20 for predicting no change, though it met the bar in devices and, over all the spectra, for a change of channel", "least_change_taken_as_resolved": "0.45 eV"}, "hole barrier": {"bar": "missed, with an error of 0.23 eV in a change of contact in spectra, against 0.20 for predicting no change, though it met the bar in devices and, over all the spectra, for a change of channel", "least_change_taken_as_resolved": "0.45 eV"}}, "failed": {"a barrier's change between two contacts, against spectra": "an error in a change of 0.23 eV, against a bar of 0.40 and 0.20 for predicting no change, though it beat that against devices"}}, "limits": "This is an ideal, clean and static contact to an undoped sheet, unlike a metal that is evaporated straight onto one. The free sheet's edges are moved rigidly, which leaves out the contact's screening of the gap and the mixing of their states. Barriers read from transistors can be far lower. Only pure Fe, Co and Ni have spin, and no charge density wave is looked for, though a contact's free top layer can relax into one. The sheet can shift one thin slab's work function by up to about 0.3 eV.", "caution": "Some of these results are doubtful; see the notes after them.", "definitions": "The electron barrier is the sheet's conduction edge less the Fermi level, and the hole barrier the Fermi level less its valence edge. The spacing is between the two facing planes of atoms. The work of separation parts the two without letting either relax.", "free_sheet": {"structure": "black phosphorus", "lattice_A": [3.287, 4.587], "ionisation_energy_eV": 5.432, "electron_affinity_eV": 3.915}, "values": {"electron_barrier_eV": 0.626, "hole_barrier_eV": 0.892, "work_function_of_slab_underside_eV": 5.061, "vacuum_level_change_on_adding_sheet_eV": -0.564, "rigid_work_of_separation_J_per_m2": 3.857, "spacing_between_outer_planes_A": 1.782}, "cells": [{"contact_thickness": "5 planes", "contact_strains": [-0.0037, -0.0169], "area_A2": 45.22, "weight": 0.5, "values": {"electron_barrier_eV": 0.624, "hole_barrier_eV": 0.893, "work_function_of_slab_underside_eV": 5.06, "vacuum_level_change_on_adding_sheet_eV": -0.563, "rigid_work_of_separation_J_per_m2": 3.865, "spacing_between_outer_planes_A": 1.782}, "largest_force_eV_per_A": 0.026, "structure_from_learned_potential": {"cell_A": [[3.287, 4.587, 0.0], [-6.573, 4.587, 0.0], [0.0, 0.0, 25.394]], "symbols": ["P", "P", "P", "P", "P", "P", "P", "P", "P", "P", "P", "P", "Fe", "Fe", "Fe", "Fe", "Fe", "Fe", "Fe", "Fe", "Fe", "Fe", "Fe", "Fe", "Fe", "Fe", "Fe", "Fe", "Fe", "Fe", "Fe", "Fe", "Fe", "Fe", "Fe", "Fe", "Fe", "Fe", "Fe", "Fe", "Fe", "Fe", "Fe", "Fe", "Fe", "Fe", "Fe", "Fe", "Fe", "Fe", "Fe", "Fe"], "positions_A": [[-5.647, 8.447, 18.394], [-3.952, 9.826, 18.3], [-4.073, 10.651, 16.189], [-5.566, 12.383, 16.056], [-2.266, 3.848, 18.235], [-0.674, 5.371, 18.051], [-0.792, 5.636, 15.817], [-2.174, 8.429, 15.685], [-2.259, 8.45, 17.908], [-0.598, 9.892, 18.216], [-0.638, 10.753, 16.119], [-2.366, 12.037, 16.414], [0.445, 4.937, 14.258], [1.213, 2.788, 14.243], [-3.005, 7.012, 14.326], [-2.18, 4.722, 14.467], [-1.222, 2.513, 14.161], [-0.415, 0.235, 14.417], [-4.499, 5.156, 14.317], [-3.79, 2.8, 14.614], [-1.643, 1.147, 12.467], [2.465, 3.44, 12.467], [-4.93, 3.44, 12.467], [-0.822, 5.733, 12.467], [0.0, 3.44, 12.467], [0.822, 1.147, 12.467], [-3.287, 5.733, 12.467], [-2.465, 3.44, 12.467], [-0.822, 2.293, 10.596], [0.0, 0.0, 10.596], [-4.108, 4.586, 10.596], [-3.287, 2.293, 10.596], [0.822, 4.586, 10.596], [1.643, 2.293, 10.596], [-2.465, 6.88, 10.596], [-1.643, 4.586, 10.596], [0.0, 3.44, 8.75], [0.822, 1.147, 8.75], [-3.287, 5.733, 8.75], [-2.465, 3.44, 8.75], [-1.643, 1.147, 8.75], [2.465, 3.44, 8.75], [-4.93, 3.44, 8.75], [-0.822, 5.733, 8.75], [0.822, 4.586, 7.0], [1.643, 2.293, 7.0], [-2.465, 6.88, 7.0], [-1.643, 4.586, 7.0], [-0.822, 2.293, 7.0], [0.0, 0.0, 7.0], [-4.108, 4.586, 7.0], [-3.287, 2.293, 7.0]]}, "structure_after_dft": {"cell_A": [[3.287, 4.587, 0.0], [-6.573, 4.587, 0.0], [0.0, 0.0, 25.394]], "symbols": ["P", "P", "P", "P", "P", "P", "P", "P", "P", "P", "P", "P", "Fe", "Fe", "Fe", "Fe", "Fe", "Fe", "Fe", "Fe", "Fe", "Fe", "Fe", "Fe", "Fe", "Fe", "Fe", "Fe", "Fe", "Fe", "Fe", "Fe", "Fe", "Fe", "Fe", "Fe", "Fe", "Fe", "Fe", "Fe", "Fe", "Fe", "Fe", "Fe", "Fe", "Fe", "Fe", "Fe", "Fe", "Fe", "Fe", "Fe"], "positions_A": [[-5.306, 8.418, 18.738], [-3.706, 9.907, 18.737], [-3.69, 10.72, 16.589], [-5.341, 12.234, 16.332], [-2.097, 3.801, 18.512], [-0.42, 5.253, 18.457], [-0.41, 5.506, 16.236], [-2.033, 8.24, 16.223], [-2.018, 8.488, 18.446], [-0.346, 9.946, 18.505], [-0.391, 10.685, 16.323], [-2.043, 12.201, 16.59], [0.864, 4.5, 14.706], [1.66, 2.27, 14.421], [-2.462, 6.86, 14.594], [-1.645, 4.551, 14.678], [-0.834, 2.311, 14.42], [-0.033, 0.082, 14.706], [-4.098, 4.619, 14.667], [-3.288, 2.31, 14.607], [-1.643, 1.147, 12.556], [2.465, 3.44, 12.556], [-4.93, 3.44, 12.556], [-0.822, 5.733, 12.556], [0.0, 3.44, 12.556], [0.822, 1.147, 12.556], [-3.287, 5.733, 12.556], [-2.465, 3.44, 12.556], [-0.822, 2.293, 10.525], [0.0, 0.0, 10.525], [-4.108, 4.586, 10.525], [-3.287, 2.293, 10.525], [0.822, 4.586, 10.525], [1.643, 2.293, 10.525], [-2.465, 6.88, 10.525], [-1.643, 4.586, 10.525], [0.0, 3.44, 8.492], [0.822, 1.147, 8.492], [-3.287, 5.733, 8.492], [-2.465, 3.44, 8.492], [-1.643, 1.147, 8.492], [2.465, 3.44, 8.492], [-4.93, 3.44, 8.492], [-0.822, 5.733, 8.492], [0.822, 4.586, 6.474], [1.643, 2.293, 6.474], [-2.465, 6.88, 6.474], [-1.643, 4.586, 6.474], [-0.822, 2.293, 6.474], [0.0, 0.0, 6.474], [-4.108, 4.586, 6.474], [-3.287, 2.293, 6.474]]}}, {"contact_thickness": "6 planes", "contact_strains": [-0.0037, -0.0169], "area_A2": 45.22, "weight": 0.5, "values": {"electron_barrier_eV": 0.627, "hole_barrier_eV": 0.89, "work_function_of_slab_underside_eV": 5.062, "vacuum_level_change_on_adding_sheet_eV": -0.565, "rigid_work_of_separation_J_per_m2": 3.849, "spacing_between_outer_planes_A": 1.781}, "largest_force_eV_per_A": 0.021, "structure_from_learned_potential": {"cell_A": [[3.287, 4.587, 0.0], [-6.573, 4.587, 0.0], [0.0, 0.0, 27.259]], "symbols": ["P", "P", "P", "P", "P", "P", "P", "P", "P", "P", "P", "P", "Fe", "Fe", "Fe", "Fe", "Fe", "Fe", "Fe", "Fe", "Fe", "Fe", "Fe", "Fe", "Fe", "Fe", "Fe", "Fe", "Fe", "Fe", "Fe", "Fe", "Fe", "Fe", "Fe", "Fe", "Fe", "Fe", "Fe", "Fe", "Fe", "Fe", "Fe", "Fe", "Fe", "Fe", "Fe", "Fe", "Fe", "Fe", "Fe", "Fe", "Fe", "Fe", "Fe", "Fe", "Fe", "Fe", "Fe", "Fe"], "positions_A": [[-0.963, 8.027, 19.77], [0.735, 9.479, 19.96], [0.936, 9.706, 17.791], [-0.72, 12.602, 17.558], [2.48, 3.576, 19.79], [4.118, 5.019, 20.07], [4.094, 5.914, 17.936], [2.399, 7.295, 18.127], [2.444, 8.103, 20.259], [4.061, 9.582, 20.046], [4.063, 10.232, 17.874], [2.156, 12.395, 17.514], [1.405, 4.448, 16.161], [1.969, 1.91, 16.187], [-2.186, 6.486, 16.205], [-0.888, 4.24, 16.532], [-0.489, 1.966, 15.978], [0.741, -0.154, 16.361], [-3.394, 4.436, 16.122], [-3.065, 2.035, 16.075], [-1.643, 1.147, 14.281], [2.465, 3.44, 14.281], [-4.93, 3.44, 14.281], [-0.822, 5.733, 14.281], [0.0, 3.44, 14.281], [0.822, 1.147, 14.281], [-3.287, 5.733, 14.281], [-2.465, 3.44, 14.281], [-0.822, 2.293, 12.436], [0.0, 0.0, 12.436], [-4.108, 4.586, 12.436], [-3.287, 2.293, 12.436], [0.822, 4.586, 12.436], [1.643, 2.293, 12.436], [-2.465, 6.88, 12.436], [-1.643, 4.586, 12.436], [0.0, 3.44, 10.595], [0.822, 1.147, 10.595], [-3.287, 5.733, 10.595], [-2.465, 3.44, 10.595], [-1.643, 1.147, 10.595], [2.465, 3.44, 10.595], [-4.93, 3.44, 10.595], [-0.822, 5.733, 10.595], [0.822, 4.586, 8.749], [1.643, 2.293, 8.749], [-2.465, 6.88, 8.749], [-1.643, 4.586, 8.749], [-0.822, 2.293, 8.749], [0.0, 0.0, 8.749], [-4.108, 4.586, 8.749], [-3.287, 2.293, 8.749], [-1.643, 1.147, 7.0], [2.465, 3.44, 7.0], [-4.93, 3.44, 7.0], [-0.822, 5.733, 7.0], [0.0, 3.44, 7.0], [0.822, 1.147, 7.0], [-3.287, 5.733, 7.0], [-2.465, 3.44, 7.0]]}, "structure_after_dft": {"cell_A": [[3.287, 4.587, 0.0], [-6.573, 4.587, 0.0], [0.0, 0.0, 27.259]], "symbols": ["P", "P", "P", "P", "P", "P", "P", "P", "P", "P", "P", "P", "Fe", "Fe", "Fe", "Fe", "Fe", "Fe", "Fe", "Fe", "Fe", "Fe", "Fe", "Fe", "Fe", "Fe", "Fe", "Fe", "Fe", "Fe", "Fe", "Fe", "Fe", "Fe", "Fe", "Fe", "Fe", "Fe", "Fe", "Fe", "Fe", "Fe", "Fe", "Fe", "Fe", "Fe", "Fe", "Fe", "Fe", "Fe", "Fe", "Fe", "Fe", "Fe", "Fe", "Fe", "Fe", "Fe", "Fe", "Fe"], "positions_A": [[-1.288, 8.399, 20.415], [0.383, 9.858, 20.357], [0.399, 10.097, 18.132], [-1.227, 12.833, 18.142], [2.073, 3.914, 20.364], [3.746, 5.368, 20.42], [3.702, 6.111, 18.241], [2.057, 7.633, 18.498], [2.072, 8.442, 20.648], [3.677, 9.926, 20.649], [3.701, 10.736, 18.502], [2.046, 12.249, 18.235], [0.783, 4.668, 16.615], [1.644, 2.274, 16.511], [-2.466, 6.9, 16.513], [-1.606, 4.504, 16.612], [-0.808, 2.274, 16.334], [0.005, 0.034, 16.585], [-4.114, 4.552, 16.577], [-3.301, 2.31, 16.334], [-1.643, 1.147, 14.467], [2.465, 3.44, 14.467], [-4.93, 3.44, 14.467], [-0.822, 5.733, 14.467], [0.0, 3.44, 14.467], [0.822, 1.147, 14.467], [-3.287, 5.733, 14.467], [-2.465, 3.44, 14.467], [-0.822, 2.293, 12.437], [0.0, 0.0, 12.437], [-4.108, 4.586, 12.437], [-3.287, 2.293, 12.437], [0.822, 4.586, 12.437], [1.643, 2.293, 12.437], [-2.465, 6.88, 12.437], [-1.643, 4.586, 12.437], [0.0, 3.44, 10.402], [0.822, 1.147, 10.402], [-3.287, 5.733, 10.402], [-2.465, 3.44, 10.402], [-1.643, 1.147, 10.402], [2.465, 3.44, 10.402], [-4.93, 3.44, 10.402], [-0.822, 5.733, 10.402], [0.822, 4.586, 8.367], [1.643, 2.293, 8.367], [-2.465, 6.88, 8.367], [-1.643, 4.586, 8.367], [-0.822, 2.293, 8.367], [0.0, 0.0, 8.367], [-4.108, 4.586, 8.367], [-3.287, 2.293, 8.367], [-1.643, 1.147, 6.351], [2.465, 3.44, 6.351], [-4.93, 3.44, 6.351], [-0.822, 5.733, 6.351], [0.0, 3.44, 6.351], [0.822, 1.147, 6.351], [-3.287, 5.733, 6.351], [-2.465, 3.44, 6.351]]}}], "notes_on_the_results": {"notes": ["a bond in the sheet has changed by over 10%, so the barriers only say where the free sheet's edges would lie"]}, "run_times": ["starting structure from the learned potential PET-MAD, 2 runs (52 to 60 atoms): 55 s each on 16 vCPUs (AMD EPYC, Intel Xeon).", "r²SCAN+rVV10 relaxation in our DFT code, 2 runs (52 to 60 atoms): 540 to 1,253 s each on 60 vCPUs (AMD EPYC, Intel Xeon).", "r²SCAN+rVV10 single point in our DFT code, 2 runs (52 to 60 atoms): 282 to 607 s each on 60 vCPUs (AMD EPYC, Intel Xeon).", "r²SCAN+rVV10 single points on the whole and its two parts in our DFT code, 2 runs (52 to 60 atoms): 323 to 360 s each on 60 vCPUs (Intel Xeon)."]}